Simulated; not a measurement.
{"series": "Scattering at NiAl(110), under a thin layer or a sheet", "what_changes": "the layer", "about": "These values are gathered from the members' own records, and the series may have further members that aren't given here. A pair of members is compared in the methods that have both. The methods disagree on it if two put it in opposite orders, each by more than any stated margin, and it's otherwise too close to tell if one is within that margin. Signs are counted likewise. A percentage is null where the mean size is within the margin. Agreement between methods doesn't show that they're right.", "quantities": [{"quantity": "drift_lost", "methods_and_checks": ["Plane-wave PAW DFT in the DFT code gave the probabilities with which the face reflects each Bloch state at the Fermi level of a half-infinite crystal into each other one. Boltzmann's equation then gave what that costs a current along the face, with the crystal's own band velocities and one mean free path for all states. Nothing is fitted. Structures were relaxed in r²SCAN (with rVV10 under a sheet), in cells about 1 nm wide, but for steps and ordered layers. A learned potential first relaxed any defects and roughness, and annealed or melted any cover that was laid at random, which may have ordered. All methods share those structures. Faces and their endings were chosen by their geometry, and not by their energies. drift_lost is 0 for a face that keeps every electron's velocity along it, and 1 for a diffuse one, and it passes 1 where electrons are turned back. One minus it is the specularity that gives a thick film the same resistivity under Fuchs' boundary condition on this crystal's own Fermi surface. That isn't the one that the free-electron formula would fit, nor the share that keeps its wavevector. The added resistivity times the thickness is for one such face on a film that is much thicker than the mean free path, and doesn't depend on that path. Both are means over the current's directions in the face, unless one is named. A point defect's cross-section is the rise in drift_lost over the flat bare face's, times the area for each defect. The atoms are frozen. Left out are roughness on scales beyond the cell, any conduction by surface states or by a covering layer itself, collisions while an electron lingers at the face, and a thin film's own quantised bands. This method missed its lab check. The main method differed from 14 measured rises in resistivity of thin single-crystal films, of 6 elemental metals, by a factor of 1.8 on average (all too low), with a guessed roughness or cover and the other face diffuse. In the one magnet it was over fourfold too low. It differed from 12 measured effects of covering or roughening a face by a factor of 2.0 on average, and on differences between one metal's covers did hardly better than predicting none. Nearly all of those measurements are from one laboratory. No compound has a firm check. Earlier calculations of scattering at faces missed too. For adsorbates in eight small cells, a cutoff of 570 eV, a thicker slab and a denser self-consistent mesh each moved drift_lost by at most 1.5%, four times the summed k-points by at most 3% (but one bare face's by 7%), and a deeper and finer relaxation by at most 6%. Cells 1.5 times as wide moved it by at most 3% for four rough faces and by +13% for an oxidised one, and raised four lone adsorbates' cross-sections by 0 to 23%. A smearing of 0.2 eV can itself change a face's reflections. Quantum wave packets, in tight-binding models fitted to DFT, were run on wide unrelaxed films 4 to 10 nm thick, with a lifetime of 15 fs. Their rise over the bulk's resistivity was the following multiple of this model's for the same finite film: 1.07 to 1.4 for rough Cu(111) and Cu(100), 1.4 to 1.6 for rough Rh(111), 1.6 to 2.4 for rough Mo(100), 0.8 to 0.9 for flat Cu(111), 1.2 to 1.3 for flat Rh(111), and 1.6 to 1.9 for flat Mo(100). On flat Cu(100) they gave a rise of 2 to 4%, where this model gives under 0.5%."], "members": [{"member": "flat and bare", "r²SCAN": 0.204, "PBEsol": 0.192, "LAK": 0.226}, {"member": "a thin quenched layer of Al2O3", "note": "Its two samples' drift_lost differs by 0.09.", "r²SCAN": 0.651, "PBEsol": 0.63, "LAK": 0.663}, {"member": "a thin quenched layer of Co"}, {"member": "a thin quenched layer of Ru", "note": "So thin a metal can crystallise as it cools, and its scattering then hangs on how its count of atoms fits the cell. Here each sample formed planes, of 8+8+8+8 atoms. The two samples have the same energy within 5 meV, and are probably one ordered structure, so their mean isn't one over disorder.", "r²SCAN": 0.544, "PBEsol": 0.512, "LAK": 0.548}, {"member": "a thin quenched layer of Si3N4"}, {"member": "a thin quenched layer of SiC", "r²SCAN": 0.973, "PBEsol": 0.972, "LAK": 0.959}, {"member": "a thin quenched layer of SiO2", "r²SCAN": 0.606, "PBEsol": 0.59, "LAK": 0.615}, {"member": "a thin quenched layer of SiO2 with about 4 more O atoms on each nm²", "r²SCAN": 0.798, "PBEsol": 0.777, "LAK": 0.802}, {"member": "a thin quenched layer of SiOCH", "r²SCAN": 0.897, "PBEsol": 0.887, "LAK": 0.893}, {"member": "a thin quenched layer of Ta", "note": "So thin a metal can crystallise as it cools, and its scattering then hangs on how its count of atoms fits the cell. Here each sample formed planes, of 12+12 atoms.", "r²SCAN": 0.662, "PBEsol": 0.623, "LAK": 0.665}, {"member": "a thin quenched layer of TaN", "note": "Its two samples' drift_lost differs by 0.08.", "r²SCAN": 1.022, "PBEsol": 1.014, "LAK": 1.014}]}]}